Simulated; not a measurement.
{"formula": "SrMoO3", "space_group": "P4/mmm", "property": "magnetic moments under pressure", "method": {"name": "r²SCAN+U (U = 2.7 eV on Mo), from cells of slightly less and more volume with the shape and atoms relaxed, at 0 K", "program": "dft", "known_error": "In our tests of r²SCAN on three strongly magnetic metals, the net moment's fall with pressure was within 12% of the measured one in two of them, but three times too small in YFe₂, and in 29 crystals whose d ln m/d ln V was 1 or more, another meta-GGA found no magnetic order in half, and typically differed by a factor of two in the rest."}, "notes": ["The remaining notes are on the crystal's structure and ground state.", "r²SCAN+U can choose the wrong magnetic order, or give one to a crystal that really has none.", "With a U, an order of the d orbitals can distort a crystal far more than it really does."], "caution": "The crystal's structure or ground state is in some doubt; see the notes after the results.", "values": {"log_moment_slope_with_log_volume": 0.81, "hydrostatic_bulk_modulus_GPa": 181}, "structure": {"cell": {"a": 4.063, "c": 3.905}, "sites": [["Sr", "1a", 0, 0, 0], ["Mo", "1d", 0.5, 0.5, 0.5], ["O", "1c", 0.5, 0.5, 0], ["O", "2e", 0, 0.5, 0.5]], "relaxed_in": "r²SCAN+U (U = 2.7 eV on Mo)", "starting_structure": "a calculated one from the Materials Project"}, "ground_state": {"method": "r²SCAN+U", "program": "dft", "energy_above_hull_meV_per_atom": 30, "magnetic_order": "antiferromagnetic"}, "notes_on_the_results": {"notes": ["With 2% less and more volume (steps of 0.02 in ln V), and the shape and atoms relaxed, in the same magnetic order, the pressure changes by +3.78 and −3.46 GPa, which is a bulk modulus of 181 GPa. Each 1% of volume changes a by 0.37% and c by 0.27%.", "The integral of the spin density's size, which is 0.39 μB per atom, changes by −1.63% when squeezed and by +1.61% when stretched, so d ln m/d ln V is 0.81.", "The remaining notes are on the crystal's structure and ground state.", "The crystal's relaxation began in space group Pm-3m with 5 atoms in the primitive cell, and didn't keep that symmetry.", "The crystal lies 30 meV per atom above another structure of this formula, one from the Materials Project in space group P-1.", "The crystal comes out as a metal with its U, which suits insulators: a U favours moments, and an order of charges or orbitals that would open a gap can be missed."]}, "run_times": {"this_property": ["r²SCAN+U relaxation in a fixed cell, 5 runs (10 atoms, 648 k-points, spin-polarised, 1 step): 24 to 40 s each on 16 vCPUs, summing to 2.5 min."]}}